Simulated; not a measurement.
{"series": "Ions by the loss of O from N(O)Hₙ, in the gas", "what_changes": "the number of H ligands, n", "about": "These values are gathered from the members' own records, and the series may have further members that aren't given here. A pair of members is compared in the methods that have both. The methods disagree on it if two put it in opposite orders, each by more than any stated margin, and it's otherwise too close to tell if one is within that margin. Signs are counted likewise. A percentage is null where the mean size is within the margin. Agreement between methods doesn't show that they're right.", "quantities": [{"quantity": "the threshold at 0 K of dissociative attachment, with the electron on what is lost, in eV", "methods_and_checks": ["A threshold is the least energy that an electron has to bring for the parts at rest, with no barrier or resonance calculated, and a negative one means that the step gives out energy. Single points in PySCF, in a triple-zeta basis with diffuse functions (quadruple zeta for CCSD(T)), on ωB97X-D3(BJ) structures, with a shared spin–orbit shift and, unless the value is vertical, zero-point energy. A member may never have been made. Each ion has the lowest form that any start reached. Other isomers weren't searched for, and may lie lower. Thresholds of attachment aren't checked against measurements."], "members": [{"member": "e⁻ + NO → N + O⁻", "ωB97M-V": 5.09, "PBE0-D3(BJ)": 5.15, "r²SCAN-D4": 4.97, "B2GP-PLYP-D3(BJ)": 5.0, "CCSD(T)": 4.96}, {"member": "e⁻ + HNO → NH + O⁻", "ωB97M-V": 3.62, "PBE0-D3(BJ)": 3.55, "r²SCAN-D4": 3.43, "B2GP-PLYP-D3(BJ)": 3.48, "CCSD(T)": 3.63}, {"member": "e⁻ + H2NO → NH2 + O⁻", "ωB97M-V": 2.45, "PBE0-D3(BJ)": 2.59, "r²SCAN-D4": 2.43, "B2GP-PLYP-D3(BJ)": 2.33, "CCSD(T)": 2.3}], "agreement": {"margin": 0.05, "all methods": {"on_each_member's_sign": {"agree": 3, "disagree": 0}, "on_each_pair's_order": {"agree": 3, "disagree": 0}}, "PBE0-D3(BJ) against ωB97M-V": {"on_each_member's_sign": {"agree": 3, "disagree": 0}, "on_each_pair's_order": {"agree": 3, "disagree": 0}, "mean_difference": 0.0433, "mean_absolute_difference_as_percent_of_the_mean_size": 2.4, "mean_absolute_difference_in_changes_between_members_as_percent_of_their_mean_size": 8.0}, "r²SCAN-D4 against ωB97M-V": {"on_each_member's_sign": {"agree": 3, "disagree": 0}, "on_each_pair's_order": {"agree": 3, "disagree": 0}, "mean_difference": -0.11, "mean_absolute_difference_as_percent_of_the_mean_size": 3.0, "mean_absolute_difference_in_changes_between_members_as_percent_of_their_mean_size": 6.4}, "B2GP-PLYP-D3(BJ) against ωB97M-V": {"on_each_member's_sign": {"agree": 3, "disagree": 0}, "on_each_pair's_order": {"agree": 3, "disagree": 0}, "mean_difference": -0.117, "mean_absolute_difference_as_percent_of_the_mean_size": 3.1, "mean_absolute_difference_in_changes_between_members_as_percent_of_their_mean_size": 1.9}, "CCSD(T) against ωB97M-V": {"on_each_member's_sign": {"agree": 3, "disagree": 0}, "on_each_pair's_order": {"agree": 3, "disagree": 0}, "mean_difference": -0.09, "mean_absolute_difference_as_percent_of_the_mean_size": 2.6, "mean_absolute_difference_in_changes_between_members_as_percent_of_their_mean_size": 6.1}}}, {"quantity": "the threshold at 0 K of dissociative ionisation, in eV", "methods_and_checks": ["A threshold is the least energy that an electron has to bring for the parts at rest, with no barrier or resonance calculated, and a negative one means that the step gives out energy. Single points in PySCF, in a triple-zeta basis with diffuse functions (quadruple zeta for CCSD(T)), on ωB97X-D3(BJ) structures, with a shared spin–orbit shift and, unless the value is vertical, zero-point energy. A member may never have been made. Each ion has the lowest form that any start reached. Other isomers weren't searched for, and may lie lower. The check that follows covers only the members that are marked as within it. On 16 measured thresholds of dissociative ionisation (of halomethanes, three hydrides and three carbonyls), ωB97M-V is off by a mean of 0.25 eV (2.1%), which passes the limit of 3% that was set beforehand, as do its trends."], "members": [{"member": "e⁻ + NO → N⁺ + O + 2 e⁻", "ωB97M-V": 21.09, "PBE0-D3(BJ)": 21.21, "r²SCAN-D4": 21.26, "B2GP-PLYP-D3(BJ)": 20.87, "CCSD(T)": 20.85}, {"member": "e⁻ + HNO → NH⁺ + O + 2 e⁻", "note": "The methods disagree on the spin of NH⁺: the quartet is lower in PBE0-D3(BJ) and r²SCAN-D4, by up to 0.21 eV. The relaxed NH⁺ is taken as the doublet in every method. In the reference determinant of CCSD(T), NH⁺ is a mixture of spins (⟨S²⟩ is 1.07, against 0.75 for a pure doublet), which makes CCSD(T) less sure.", "ωB97M-V": 18.54, "PBE0-D3(BJ)": 18.62, "r²SCAN-D4": 18.55, "B2GP-PLYP-D3(BJ)": 18.38, "CCSD(T)": 18.51}, {"member": "e⁻ + H2NO → NH2⁺ + O + 2 e⁻", "ωB97M-V": 15.02, "PBE0-D3(BJ)": 15.05, "r²SCAN-D4": 15.0, "B2GP-PLYP-D3(BJ)": 14.79, "CCSD(T)": 14.82}], "agreement": {"margin": 0.05, "all methods": {"on_each_member's_sign": {"agree": 3, "disagree": 0}, "on_each_pair's_order": {"agree": 3, "disagree": 0}}, "PBE0-D3(BJ) against ωB97M-V": {"on_each_member's_sign": {"agree": 3, "disagree": 0}, "on_each_pair's_order": {"agree": 3, "disagree": 0}, "mean_difference": 0.0767, "mean_absolute_difference_as_percent_of_the_mean_size": 0.4, "mean_absolute_difference_in_changes_between_members_as_percent_of_their_mean_size": 1.5}, "r²SCAN-D4 against ωB97M-V": {"on_each_member's_sign": {"agree": 3, "disagree": 0}, "on_each_pair's_order": {"agree": 3, "disagree": 0}, "mean_difference": 0.0533, "mean_absolute_difference_as_percent_of_the_mean_size": 0.4, "mean_absolute_difference_in_changes_between_members_as_percent_of_their_mean_size": 3.1}, "B2GP-PLYP-D3(BJ) against ωB97M-V": {"on_each_member's_sign": {"agree": 3, "disagree": 0}, "on_each_pair's_order": {"agree": 3, "disagree": 0}, "mean_difference": -0.203, "mean_absolute_difference_as_percent_of_the_mean_size": 1.1, "mean_absolute_difference_in_changes_between_members_as_percent_of_their_mean_size": 1.2}, "CCSD(T) against ωB97M-V": {"on_each_member's_sign": {"agree": 3, "disagree": 0}, "on_each_pair's_order": {"agree": 3, "disagree": 0}, "mean_difference": -0.157, "mean_absolute_difference_as_percent_of_the_mean_size": 0.9, "mean_absolute_difference_in_changes_between_members_as_percent_of_their_mean_size": 3.5}}}, {"quantity": "the threshold at 0 K of dissociative attachment, with the electron on what remains, in eV", "methods_and_checks": ["A threshold is the least energy that an electron has to bring for the parts at rest, with no barrier or resonance calculated, and a negative one means that the step gives out energy. Single points in PySCF, in a triple-zeta basis with diffuse functions (quadruple zeta for CCSD(T)), on ωB97X-D3(BJ) structures, with a shared spin–orbit shift and, unless the value is vertical, zero-point energy. A member may never have been made. Each ion has the lowest form that any start reached. Other isomers weren't searched for, and may lie lower. Thresholds of attachment aren't checked against measurements."], "members": [{"member": "e⁻ + HNO → NH⁻ + O", "ωB97M-V": 4.78, "PBE0-D3(BJ)": 4.69, "r²SCAN-D4": 4.62, "B2GP-PLYP-D3(BJ)": 4.62, "CCSD(T)": 4.72}, {"member": "e⁻ + H2NO → NH2⁻ + O", "ωB97M-V": 3.25, "PBE0-D3(BJ)": 3.42, "r²SCAN-D4": 3.39, "B2GP-PLYP-D3(BJ)": 3.06, "CCSD(T)": 2.97}], "agreement": {"margin": 0.05, "all methods": {"on_each_member's_sign": {"agree": 2, "disagree": 0}, "on_each_pair's_order": {"agree": 1, "disagree": 0}}, "PBE0-D3(BJ) against ωB97M-V": {"on_each_member's_sign": {"agree": 2, "disagree": 0}, "on_each_pair's_order": {"agree": 1, "disagree": 0}, "mean_difference": 0.04, "mean_absolute_difference_as_percent_of_the_mean_size": 3.2, "mean_absolute_difference_in_changes_between_members_as_percent_of_their_mean_size": 17.0}, "r²SCAN-D4 against ωB97M-V": {"on_each_member's_sign": {"agree": 2, "disagree": 0}, "on_each_pair's_order": {"agree": 1, "disagree": 0}, "mean_difference": -0.01, "mean_absolute_difference_as_percent_of_the_mean_size": 3.7, "mean_absolute_difference_in_changes_between_members_as_percent_of_their_mean_size": 19.6}, "B2GP-PLYP-D3(BJ) against ωB97M-V": {"on_each_member's_sign": {"agree": 2, "disagree": 0}, "on_each_pair's_order": {"agree": 1, "disagree": 0}, "mean_difference": -0.175, "mean_absolute_difference_as_percent_of_the_mean_size": 4.4, "mean_absolute_difference_in_changes_between_members_as_percent_of_their_mean_size": 2.0}, "CCSD(T) against ωB97M-V": {"on_each_member's_sign": {"agree": 2, "disagree": 0}, "on_each_pair's_order": {"agree": 1, "disagree": 0}, "mean_difference": -0.17, "mean_absolute_difference_as_percent_of_the_mean_size": 4.2, "mean_absolute_difference_in_changes_between_members_as_percent_of_their_mean_size": 14.4}}}]}